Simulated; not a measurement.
{"formula": "RbKHg2Br6", "space_group": "R3", "property": "Bader charges", "method": {"name": "r²SCAN+rVV10, with Bader's analysis of the density", "program": "our DFT code", "known_error": "In our tests on over 100 crystals, our DFT code's and VASP's mean charges of an element differed by 0.01 e in the median, and by about 0.3 e at most, in perchlorates, where our DFT code's match a calculation with all the electrons."}, "notes": ["A Bader charge is not an oxidation state: in a salt it's usually smaller, and in an alloy it also counts how the atoms share the space.", "Our own script averages the atoms' charges, and gives any maximum of the density on a bond between two like atoms of a non-metal or metalloid to those atoms.", "The values leave out spin–orbit coupling."], "caution": "The crystal's structure or ground state is in some doubt; see the notes after the results.", "structure": {"cell": {"a": 7.833, "c": 18.321}, "sites": [["Rb", "3a", 0, 0, 0], ["K", "3a", 0, 0, 0.4871], ["Hg", "3a", 0, 0, 0.2486], ["Hg", "3a", 0, 0, 0.7503], ["Br", "9b", 0.0038, 0.5835, 0.504], ["Br", "9b", 0.0056, 0.4333, 0.0047]], "relaxed_in": "r²SCAN+rVV10", "starting_structure": "a calculated one from the Alexandria database"}, "values": {"mean_charges_e": {"Rb": 0.87, "K": 0.88, "Hg": 0.76, "Br": -0.54}, "mean_basin_volumes_Å3": {"Rb": 29.8, "K": 24.1, "Hg": 20.9, "Br": 38.1}}, "ground_state": {"method": "r²SCAN+rVV10", "program": "our DFT code", "energy_above_hull_meV_per_atom": 47, "magnetic_order": "none"}, "notes_on_the_results": {"notes": ["The remaining notes are on the crystal's structure and ground state.", "The crystal's relaxation moved far from the starting structure.", "In r²SCAN+rVV10, a gap as narrow as this crystal's is often half the real one, or less."]}, "run_times": {"this_property": ["Our DFT code, r²SCAN+rVV10 single point with Bader charges (10 atoms, 5×5×5 k-mesh): 45 s on 4 vCPUs (Intel Xeon)."]}}